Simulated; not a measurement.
{"molecule": "AlFCl", "what": "The cross section and rate for the ionisation of chlorofluoroaluminium by electrons, with its polarisability, in the gas", "formula": "AlClF", "about": "Each species is calculated as one molecule in vacuum, in its lowest form found. Molecules are chosen to fill series, and some have never been made.", "series": ["The ions of MFCl, in the gas", "The ions of AlClX, in the gas", "The ions of AlFX, in the gas", "The ions of AlFₙCl, in the gas", "The ions of AlF₂₋ₙClₙ, in the gas", "The ions of AlFClₙ, in the gas"], "method": {"structure": "The lowest form found of the neutral, a doublet, from starts that the learned potential OrbMol-v2 proposed. It was relaxed in ωB97X-D3(BJ), in PySCF.", "cross_section": "The binary-encounter-Bethe (BEB) model of Kim and Rudd (Phys. Rev. A 50, 3954), a formula with no fitted constant, on the binding and kinetic energies of Hartree–Fock orbitals from PySCF 2.15.1. Those are in def2-TZVP. The level with the largest share (95%) of the orbital that ωB97X-D3(BJ)'s ion lacks is moved to ωB97M-V's vertical ionisation energy, as is any that lies above that, and the others keep Hartree–Fock's energies, which are often too deep. The rates depend strongly on those levels, so they're rougher than the peak. It's the total over all the ions that a collision gives, but leaves out excitation followed by autoionisation. Orbitals of like energies are listed together. Atoms beyond Ne have that basis uncontracted, and SBKJC core potentials, after Huo and Kim (Chem. Phys. Lett. 319, 576). Ionisation from those cores is left out.", "on_G₀W₀'s_levels": "The same sum, on ωB97X-D3(BJ)'s orbitals in that basis, with their binding energies from PySCF's G₀W₀ (density-fitted, by analytic continuation), and with no level moved. Each estimates a band of the photoelectron spectrum, without spin–orbit coupling, though beyond about 20 eV a real band often breaks up into satellites. Levels that DFT puts deeper than 40 eV only keep DFT's energies, and are marked so. A level's make-up is Löwdin's, in the free atoms' orbitals. Each spin has levels of its own, which only roughly stand for the ion's multiplets.", "dipole_and_polarisability": "ωB97M-V without its VV10 term, in PySCF, with all electrons in x2c-TZVPPall and diffuse functions. The polarisability is the electronic part alone, from the dipole in small static fields."}, "checks_against_measurements": ["On 13 measured peak cross sections of main-group molecules (etchants, CO2 and halides of Si, Ga, Ge and Sn), BEB on Hartree–Fock's levels is off by a mean of 1.54 Å² (20.6%), and it misses the limits that were set beforehand (20% in values, 50% in their differences, and 85% of those with the right sign). Its mean signed error is -9.8%, and its largest is 3.71 Å². Its differences between related molecules are 38% off, and 10 of the 11 that are clearly not zero have the right sign. On those 13, BEB on G₀W₀'s levels is off by 22.7%, and misses the limits too. On 7 more (alcohols, oxides of nitrogen and C2H2), which are too few to judge, the two are off by 12.5% and 20.6%, or 16.1% and 19.5% with a rough value for SiMe4.", "The rates, and the cross sections away from the peak, aren't checked.", "On 240 measured photoelectron bands up to 20 eV, of 50 small closed-shell molecules with no metal (matched in order), G₀W₀ is off by a mean of 0.24 eV (1.6%) and at most 1.0 eV, which passes the limit of 3% that was set beforehand. On 58 measured first bands of closed shells, many with heavy atoms, G₀W₀ is off by a mean of 0.15 eV (1.3%) and at most 0.5 eV, which passes the limit of 3% that was set beforehand. Radicals' aren't checked.", "On 16 measured polarisabilities (of hydrides, halides, three metallocenes and OsO4), ωB97M-V is off by a mean of 0.31 Å³ (3.6%), which passes the limit of 6% that was set beforehand, as do its trends. It had no case like this one, so this counts as unchecked."], "vertical_ionisation_energy_eV": {"ωB97M-V": 9.03, "PBE0-D3(BJ)": 9.26, "r²SCAN-D4": 9.25, "B2GP-PLYP-D3(BJ)": 9.15, "CCSD(T)": 9.11}, "Hartree–Fock_orbitals_[binding_eV,kinetic_eV,electrons]": [[9.7, 15.2, 1, "moved to the ionisation energy"], [13.0, 22.5, 4], [14.6, 24.4, 1], [15.3, 24.4, 1], [17.2, 79.1, 4], [18.5, 74.8, 1], [19.0, 74.2, 1], [29.6, 14.3, 2], [42.1, 104.0, 2], [714.7, 1013.4, 2]], "BEB_cross_section_Å²": {"10 eV": 0.122, "12 eV": 0.372, "15 eV": 1.03, "20 eV": 2.53, "30 eV": 4.65, "50 eV": 6.31, "70 eV": 6.65, "100 eV": 6.46, "200 eV": 5.14, "500 eV": 3.04, "1000 eV": 1.85}, "its_peak": {"eV": 73, "Å²": 6.66}, "BEB_rate_coefficient_for_Maxwellian_electrons_m³_per_s": {"kT = 2 eV": {"value": 2.1e-16, "with_the_methods'_highest_and_lowest_ionisation_energies": [1.8e-16, 2.1e-16]}, "kT = 3 eV": {"value": 1.5e-15, "with_the_methods'_highest_and_lowest_ionisation_energies": [1.4e-15, 1.5e-15]}, "kT = 5 eV": {"value": 9.3e-15, "with_the_methods'_highest_and_lowest_ionisation_energies": [9e-15, 9.3e-15]}, "kT = 10 eV": {"value": 4.7e-14, "with_the_methods'_highest_and_lowest_ionisation_energies": [4.6e-14, 4.7e-14]}}, "on_G₀W₀'s_levels": {"G₀W₀_levels_[binding_eV,kinetic_eV,electrons,make-up]": [[9.4, 17.6, 1, "51% Al 3s, 24% Al 3p"], [12.5, 23.7, 4, "93% Cl 3p"], [14.0, 32.6, 1, "71% Cl 3p"], [14.5, 36.7, 1, "62% Cl 3p, 24% F 2p"], [15.3, 76.2, 4, "89% F 2p"], [16.9, 68.6, 2, "78% F 2p"], [25.3, 14.4, 2, "86% Cl 3s"], [36.1, 104.8, 2, "89% F 2s"], [673.1, 1012.9, 2, "100% F 1s", "DFT's"]], "BEB_cross_section_Å²": {"10 eV": 0.0625, "12 eV": 0.278, "15 eV": 1.05, "20 eV": 2.76, "30 eV": 5.05, "50 eV": 6.85, "70 eV": 7.22, "100 eV": 7.02, "200 eV": 5.59, "500 eV": 3.3, "1000 eV": 2.01}, "its_peak": {"eV": 73, "Å²": 7.23}, "BEB_rate_coefficient_for_Maxwellian_electrons_m³_per_s": {"kT = 2 eV": 1.8e-16, "kT = 3 eV": 1.5e-15, "kT = 5 eV": 9.8e-15, "kT = 10 eV": 5.1e-14}, "agreement": "Its first level, at 9.40 eV, is 4% above ωB97M-V's vertical ionisation energy. Its peak is 9% above that on Hartree–Fock's levels, and its rate at kT = 3 eV is 2% below theirs."}, "in_ωB97M-V": {"dipole_moment_D": 1.87, "mean_polarisability_Å³": 6.82}, "atoms_in_ωB97X-D3(BJ)_Å": "Al 0.000 0.000 0.000; F -0.310 0.935 1.329; Cl 2.001 -0.367 -0.513", "run_times": ["ωB97X-D3(BJ) relaxations of a neutral species, with its vibrations, and its single points in four functionals and with spin–orbit coupling, and its ions at that structure, its Hartree–Fock orbitals and its dipole in small fields, in PySCF (3 atoms): 174 s on 4 vCPUs (AMD EPYC).", "ωB97X-D3(BJ) single points of a neutral and its cation, with the neutral's Hartree–Fock orbitals and G0W0 levels, in PySCF (3 atoms): 35 s on 4 vCPUs (Intel Xeon)."]}